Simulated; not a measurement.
{"formula": "GeSeS", "space_group": "Pmm2", "property": "electric field gradients and quadrupole couplings", "method": {"name": "r²SCAN+rVV10", "program": "dft", "known_error": "In our tests on 74 crystals, 83 quadrupole couplings of various elements lay typically 10% from the measured ones, and within 25% four times in five, though small ones can be far off."}, "notes": ["The gradients are for atoms at rest. Vzz is the tensor's principal value of largest size. A coupling is the size of eQVzz/h, for the isotope's tabulated quadrupole moment Q (Stone, IAEA, INDC(NDS)-0833, 2021)."], "caution": "The crystal's structure or ground state is in some doubt; see the notes after the results.", "structure": {"cell": {"a": 3.516, "b": 3.622, "c": 5.722}, "sites": [["Ge", "1a", 0, 0, 0], ["Se", "1b", 0, 0.5, 0.265], ["S", "1c", 0.5, 0, 0.7538]], "relaxed_in": "r²SCAN+rVV10", "starting_structure": "a calculated one from the Alexandria database"}, "values": {"sites": {"Ge": {"Vzz_1e21_V_per_m2": -0.52, "asymmetry": 0.45, "isotope": "73Ge", "quadrupole_coupling_size_MHz": 2.49, "highest_NQR_line_MHz": 0.408}, "Se": {"Vzz_1e21_V_per_m2": -49.2, "asymmetry": 0.33}, "S": {"Vzz_1e21_V_per_m2": -19.8, "asymmetry": 0.5, "Vzz_axis": "along b", "isotope": "33S", "quadrupole_coupling_size_MHz": 33.2, "highest_NQR_line_MHz": 17.3}}}, "ground_state": {"method": "r²SCAN+rVV10", "program": "dft", "energy_above_hull_meV_per_atom": 50, "magnetic_order": "none"}, "notes_on_the_results": {"notes": ["By Löwdin's projections, S's p orbital along the axis of Vzz holds 1.82 electrons, and the two across it 1.34 each on average. These counts move charge from anions to cations, so they compare only between sites with like neighbours, and to about 0.03 electron. In our tests such counts followed large changes of a gradient, but not always those of about 10%.", "The remaining notes are on the crystal's structure and ground state.", "The crystal's relaxation began in space group P1 with 3 atoms in the primitive cell, and ended within 0.03 Å of the higher symmetry of space group Pmm2.", "In r²SCAN+rVV10, a gap as narrow as this crystal's is often half the real one, or less."]}, "run_times": {"this_property": ["r²SCAN+rVV10 single point with electric field gradients (3 atoms, 480 k-points): 12 s on 4 vCPUs (AMD EPYC).", "r²SCAN+rVV10 single point (3 atoms, 480 k-points): 14 s on 4 vCPUs (AMD EPYC).", "Together these used 1.7 vCPU-minutes."]}}